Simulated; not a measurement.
{"formula": "Mg2PdF8", "space_group": "C2/m", "property": "orbital make-up of the electronic states", "method": {"name": "r²SCAN, with Löwdin's projections of the states", "program": "our DFT code", "known_error": "In our tests on 61 crystals, our DFT code and VASP agreed within 0.05 eV on a centre and 1 point on a share nine times in ten, but another choice of orbitals often changes a share by 10 to 60% of itself, and typically moves a centre by 0.1 eV, or by 0.3 for an early metal's d and 0.7 for a metal's p."}, "notes": ["Our DFT code projects the states on free atoms' orbitals, made orthogonal by Löwdin's method, and our own script averages over energy, so counts and shares are approximate.", "A shell's centre is the mean energy of the middle 80% of its filled states, over all its element's atoms, and its marks are the means around their 10% and 90% points. Its count includes its share of the bonds, so a formally empty shell has one too.", "What a shell has below the lowest energy that is counted, as in the 2s bands of N, O and F, is left out, so its count can be short.", "Energies are from the valence-band top, and states are counted down to −12 eV. A shell may have gaps between its marks, so its centre is a mean and needn't be a level. Weight in a distant band can pull a mark far out, and the centre too.", "The shares of the highest filled and the lowest empty state are means over any states that are degenerate with them. Those within 0.3 eV can differ, since a flatter band nearby can outweigh that state.", "The rest of the states lies in shells that aren't named, such as most elements' outer s, or in no orbital, as between the atoms. Most metals' empty p shells aren't projected on, so their neighbours' counts and shares take in part of that weight.", "The remaining notes are on the crystal's structure and ground state.", "In our tests on compounds of Rh, Ir, Pd, Pt or Au with oxygen or a halogen, the gap in r²SCAN was typically 30 to 50% narrower than HSE06's, which may itself be too wide."], "values": {"filled_shells": {"Pd 4d": {"electrons_per_atom": 7.5, "centre_eV": -3.36, "lower_mark_eV": -6.0, "upper_mark_eV": -0.2}, "F 2p": {"electrons_per_atom": 5.7, "centre_eV": -2.43, "lower_mark_eV": -4.9, "upper_mark_eV": -0.8}}, "shares_within_0.3_eV_of_the_valence_band_top_percent": {"F 2p": 61, "Pd 4d": 37, "the rest": 2}, "shares_within_0.3_eV_of_the_conduction_band_bottom_percent": {"Pd 4d": 51, "F 2p": 43, "the rest": 6}, "shares_of_the_highest_filled_state_percent": {"F 2p": 65, "Pd 4d": 33, "the rest": 2}, "shares_of_the_lowest_empty_state_percent": {"Pd 4d": 52, "F 2p": 41, "the rest": 7}}, "structure": {"cell": {"a": 9.241, "b": 6.746, "c": 4.086, "beta": 91.62}, "sites": [["Mg", "4i", 0.3802, 0, 0.2372], ["Pd", "2a", 0, 0, 0], ["F", "4i", 0.1707, 0, 0.2739], ["F", "4i", 0.4044, 0, 0.7397], ["F", "8j", 0.1004, 0.2038, 0.7707]], "relaxed_in": "r²SCAN", "starting_structure": "a calculated one from the Alexandria database"}, "ground_state": {"method": "r²SCAN", "program": "our DFT code", "energy_above_hull_meV_per_atom": 70, "magnetic_order": "none"}, "run_times": {"this_property": ["Our DFT code, r²SCAN single point with density of states (11 atoms, 150 k-points, 1,400-point k-mesh for the density of states): 14 s on 16 vCPUs (AMD EPYC)."]}}